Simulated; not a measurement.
{"formula": "SrSO4", "space_group": "Pnma", "property": "the electronic and static permittivities, Born charges and optical vibrations at Γ", "method": {"name": "the dielectric response, starting from the crystal as relaxed in BLYP", "program": "our DFT code", "run_in": "BLYP", "as_run": ["Our DFT code calculated the response to a field and the vibrations at Γ by perturbation theory in BLYP, for the relaxed crystal."], "by_quantity": ["birefringence: BLYP, of the electrons alone, at long wavelengths; in size", "refractive index: BLYP, of the electrons alone, at long wavelengths"], "in_general": "Perturbation theory gives the electronic permittivity and, except in most magnets, the Born charges. Where it can't take the ground state's functional, another stands in. Harmonic vibrations give the ions' part. Against measurements, r²SCAN's electronic permittivity was typically 5% off (HSE06's 2%), at worst 31% high or 66% low, and the top frequency 3%. Across 120 crystals, r²SCAN's static permittivity was typically 4% off below 20, and 21% above. Our DFT code gives the electrons' response and force constants. A repeat uses VASP. Our own scripts take slopes where runs give only forces or Berry phases, impose symmetry and sum rules, find the modes, and apply Gonze and Lee's formulas."}, "notes": ["Our DFT code calculated the response to a field and the vibrations at Γ by perturbation theory in BLYP, for the relaxed crystal."], "caution": "Some of these results are doubtful; see the notes after them.", "structure": {"cell": {"a": 8.528, "b": 5.561, "c": 7.033}, "sites": [["Sr", "4c", 0.1849, 0.25, 0.1571], ["S", "4c", 0.059, 0.25, 0.6817], ["O", "4c", 0.188, 0.25, 0.5375], ["O", "4c", 0.4014, 0.25, 0.9073], ["O", "8d", 0.0758, 0.0296, 0.8068]], "relaxed_in": "BLYP", "starting_structure": "a measured one from the Crystallography Open Database"}, "values": {"electronic_permittivity": 2.7, "static_permittivity": null, "refractive_index": 1.642, "birefringence": 0.009, "lowest_optical_vibration_at_Γ_in_cm⁻¹": -44, "highest_vibration_at_Γ_without_the_longitudinal_shift_in_cm⁻¹": 1165, "highest_vibration_at_Γ_with_the_longitudinal_shift_in_cm⁻¹": 1182}, "notes_on_the_results": {"notes": ["Electronic permittivity ε∞, with the ions held: 2.71 along a, 2.68 along b and 2.69 along c, with a mean of 2.70. Well below the gap and above the vibrations, the mean gives a refractive index of 1.642, and the birefringence is 0.009.", "Born charges in e, as means over directions: Sr +2.64 (principal values +2.41, +2.54 and +2.97), S +3.39, O1 −1.47 (principal values −2.22, −1.13 and −1.07), O2 −1.47 (principal values −2.44, −1.00 and −0.96), O3 −1.55 (principal values −2.28, −1.22 and −1.14).", "The static permittivity is too unsure to count as a result. A vibration at Γ is imaginary, at 44i cm⁻¹, so in BLYP the crystal would distort, unless zero-point motion or heat holds it. The ions' response holds only at a minimum. Moving the atoms along the vibration at 44i cm⁻¹ would lower the space group to P2_1/c. As calculated, the static permittivity would be 9.47 along a, 175 along b and 10.6 along c, with a mean of 65.0.", "Optical vibrations at Γ, without the longitudinal shift, run from 44i to 1165 cm⁻¹, and number 69. The lowest one's kinetic energy is 55% Sr and 45% O, and the highest one's 55% O and 45% S. With the field that a long polar wave brings, the highest frequency in any direction is 1182 cm⁻¹.", "By site, the lowest vibration's kinetic energy is 55% Sr, 19% O2 and 18% O3."], "on_the_method": {"caveats": ["The static permittivity is too unsure to count as a result. A vibration at Γ is imaginary, at 44i cm⁻¹, so in BLYP the crystal would distort, unless zero-point motion or heat holds it."]}}, "run_times": {"this_calculation": ["Our DFT code, BLYP DFPT Γ-point phonons, permittivity and Born charges with their ground state (24 atoms, 36 k-points): 2.6 min on 16 vCPUs (AMD EPYC)."]}}